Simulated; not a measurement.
{"material": "amorphous SiO₂/largely crystalline HfO₂ with an oxide layer of 50% La and 50% Ta", "family": "dipole layers between amorphous silica and largely crystalline hafnia", "design": {"dopant": "La", "codopant": "Ta", "share": 50}, "added_cations_1e14_per_cm2": {"La": 3.63, "Ta": 3.63}, "method": "Learned potentials made this structure. NEP89 quenched the two films, and PET-MAD relaxed them, and then, with every mass set to 25 u, melted the middle of the stack at 5000 K, held it at 3200 K for 4.5 ps, cooled it to 1400 K in 9 ps and then to 100 K, and relaxed it. r²SCAN at 500 eV (PAW, Γ point, dipole correction) then relaxed it for up to 12 steps, towards 0.12 eV/Å. Atoms tagged 0 stayed where the potentials put them, and those tagged 2 moved as one body. The undoped stacks' and crystalline oxides' values were calculated beforehand in the DFT code, with the same PAW files. A threshold shift is the vacuum step of a blank, which is the same stack with a layer of HfO₂, less this stack's.", "check_against_measurements": "This method missed its check: for six elements, differences between mean shifts were 0.32 V off, where 0.25 was allowed and predicting no change gives 0.44. That supports a large change's direction, and not its size. The other quantities are unchecked.", "limits": "There is no silicon channel, gate metal or fixed charge, and the layer was put at the interface by hand. The potentials have no explicit long-range electrostatics. PET-MAD's energies favour large dipoles more than r²SCAN's do, so it probably exaggerates differences between layers. The slab's free faces can set its gap. The melt's height is fixed by an assumed volume for each oxide, which the added thickness mostly repeats.", "note": "This is one small glass. Its step scatters from glass to glass by 0.6 to 1.2 V, depending on the layer, so only the mean of many is a prediction. A state's shares are as the DFT code divides it among the atoms, and another division would give other shares.", "zero_of_the_shifts": "The blank only adds HfO₂ to HfO₂, which should shift nothing, yet its vacuum step lies 0.26 ± 0.05 V from that of the stack with no layer, for an unknown cause. So the zero of these shifts is unsure by about that much, and those from the blank were mostly more negative than the measured ones.", "threshold_shift_of_all_cells_V": {"mean": -0.384, "standard_error": 0.066, "cells": 128, "mean_from_the_stack_with_no_layer": -0.119}, "r2SCAN": {"vacuum_step_hafnia_less_silica_eV": -1.693, "slab_gap_eV": 3.823, "highest_filled_state_shares": {"O": 0.95, "Si": 0.0, "Hf": 0.05, "La": 0.0, "Ta": 0.0}, "lowest_empty_state_shares": {"O": 0.4, "Si": 0.0, "Hf": 0.58, "La": 0.0, "Ta": 0.01}, "threshold_shift_V": 0.013, "largest_force_left_eV_per_angstrom": 0.106, "dopants": {"La": {"effective_coordination_number": 5.85, "oxygen_bond_angstrom": 2.474, "share_of_its_oxygens_on_Si": 0.45, "share_of_its_oxygens_on_Hf": 0.5}, "Ta": {"effective_coordination_number": 4.75, "oxygen_bond_angstrom": 1.925, "share_of_its_oxygens_on_Si": 0.5, "share_of_its_oxygens_on_Hf": 0.5}}, "Si_O_Si_bridges": 39, "oxygens_on_one_Si": 18, "O_O_bonds": 0}, "structure_from_the_learned_potentials": {"cell_angstrom": [10.5, 10.5, 30.0], "elements": "O O Si O O Si O Si Si O O O Si O O O O O O O O O O Si O O O O O Si Si O Si Si O O O O Si O O O O Si Si O Si Si Si O O Si Si O Si O O O Si O O O Si O Si O O Si O O O Si O O Hf O O O Hf O Hf O O O O O O Hf O O Hf O O O O O Hf O Hf O Hf O Hf O Hf Hf O Hf Hf Hf O Hf O O Hf O O Hf O Hf O Hf O O O O O O O O Hf Hf O Hf O O O O Hf O Hf O O O O O O O O O O La O O Ta O Ta O O O O O La Ta La O La Ta", "tags": "101110010000011110111100011001100101111000100010100000101101001000011010121221211211122112111121122211222212222121212122112212211112111222211212111111111111111111111111", "positions_angstrom": [[6.894, 7.421, 11.535], [4.267, 9.809, 8.958], [8.108, 2.437, 17.29], [7.721, 3.487, 16.156], [9.577, 10.367, 13.986], [1.011, 0.326, 6.911], [6.202, 9.382, 7.038], [9.683, 8.969, 13.048], [4.406, 6.244, 7.379], [1.91, 1.123, 5.809], [3.037, 5.492, 7.77], [6.726, 3.792, 5.35], [10.164, 8.204, 6.798], [1.057, 6.333, 10.202], [9.185, 7.716, 13.886], [1.596, 5.363, 14.505], [4.85, 8.977, 11.283], [7.624, 4.59, 7.768], [2.332, 4.836, 11.944], [6.413, 1.169, 10.77], [3.493, 0.968, 10.547], [2.012, 9.456, 10.617], [8.337, 10.475, 8.028], [10.288, 6.881, 9.339], [7.386, 8.302, 9.076], [1.811, 3.929, 9.499], [8.859, 9.176, 11.57], [5.408, 3.419, 7.632], [9.9, 5.67, 8.333], [2.579, 4.551, 13.508], [5.846, 8.295, 12.379], [10.489, 1.35, 7.616], [3.357, 1.663, 6.336], [1.253, 4.805, 10.743], [8.288, 2.269, 6.696], [8.64, 4.934, 13.259], [10.408, 4.103, 11.367], [6.157, 5.629, 15.351], [8.041, 8.072, 10.617], [9.252, 4.658, 5.846], [2.946, 2.609, 7.617], [0.332, 9.541, 6.185], [3.75, 6.672, 15.575], [2.288, 4.052, 7.945], [7.985, 3.82, 6.378], [8.599, 2.178, 9.332], [7.421, 2.405, 10.444], [4.647, 9.438, 7.417], [2.835, 10.316, 9.514], [0.233, 6.815, 6.163], [1.908, 10.267, 8.135], [6.268, 4.406, 8.621], [8.918, 1.454, 7.934], [4.84, 5.424, 6.014], [1.881, 9.856, 12.198], [10.433, 8.205, 8.412], [4.35, 1.951, 15.933], [6.534, 3.715, 10.04], [7.622, 9.087, 7.691], [9.119, 6.916, 10.414], [4.16, 0.255, 6.564], [5.475, 5.844, 8.588], [9.306, 3.731, 12.503], [4.175, 7.852, 7.17], [10.364, 5.351, 6.801], [8.543, 8.26, 6.638], [1.026, 4.237, 6.944], [4.872, 6.156, 14.548], [0.811, 8.804, 12.793], [4.233, 2.712, 5.42], [8.149, 2.713, 11.866], [5.255, 3.833, 6.035], [3.674, 6.435, 18.158], [6.554, 0.807, 24.59], [4.204, 6.034, 20.076], [6.557, 4.307, 24.6], [1.303, 0.805, 24.59], [1.224, 2.673, 19.248], [2.598, 9.548, 24.221], [5.468, 0.811, 21.011], [5.79, 9.397, 20.395], [9.324, 2.555, 22.831], [0.006, 0.653, 20.952], [6.426, 9.717, 12.935], [0.201, 4.955, 16.966], [8.996, 7.807, 24.642], [6.602, 6.054, 22.638], [7.714, 6.029, 20.494], [9.484, 6.152, 19.65], [6.599, 9.557, 22.633], [3.081, 8.43, 18.017], [8.077, 1.1, 20.419], [8.351, 0.973, 16.524], [1.461, 9.664, 18.65], [6.603, 2.563, 22.636], [1.402, 7.672, 16.935], [0.82, 6.149, 20.529], [1.351, 6.051, 22.638], [2.601, 2.551, 24.224], [6.555, 7.808, 24.592], [2.02, 9.655, 20.581], [4.976, 4.163, 21.059], [7.85, 9.554, 24.217], [4.071, 9.55, 22.831], [10.437, 0.805, 23.117], [7.851, 2.553, 24.221], [2.589, 3.982, 17.055], [7.851, 6.054, 24.223], [2.6, 6.049, 24.226], [10.436, 7.804, 23.117], [3.744, 7.801, 24.648], [6.318, 2.539, 20.31], [3.749, 4.299, 24.65], [1.895, 0.305, 15.031], [5.185, 7.801, 23.12], [0.06, 8.169, 20.986], [4.073, 6.051, 22.838], [4.088, 0.267, 15.078], [1.303, 7.801, 24.593], [10.44, 4.304, 23.121], [2.492, 4.867, 20.275], [9.114, 9.675, 20.333], [8.995, 0.801, 24.642], [9.322, 9.555, 22.825], [7.672, 8.269, 20.538], [3.743, 0.796, 24.644], [1.353, 2.561, 22.637], [4.434, 2.706, 19.163], [2.414, 7.45, 20.197], [6.178, 5.81, 19.341], [9.635, 2.558, 20.332], [5.19, 4.303, 23.124], [0.024, 4.245, 21.085], [2.998, 2.816, 20.487], [7.929, 3.852, 20.526], [4.076, 2.554, 22.837], [1.349, 9.552, 22.634], [8.999, 4.302, 24.644], [5.185, 0.801, 23.118], [5.091, 7.628, 21.064], [2.112, 5.904, 16.362], [1.306, 4.304, 24.599], [9.082, 9.83, 18.388], [9.323, 6.054, 22.834], [2.242, 2.959, 13.823], [2.719, 0.932, 20.923], [3.323, 10.068, 12.976], [5.202, 7.348, 13.498], [4.144, 4.855, 13.822], [8.285, 8.369, 16.366], [0.478, 2.04, 16.109], [0.218, 9.685, 16.611], [6.282, 9.412, 18.468], [9.42, 2.746, 18.252], [4.914, 0.356, 11.736], [3.726, 9.486, 16.546], [7.381, 9.782, 17.033], [6.186, 10.288, 15.624], [6.819, 2.344, 18.287], [9.851, 2.664, 13.651], [3.898, 9.409, 19.621], [5.137, 1.343, 13.328], [8.507, 5.964, 15.209], [0.86, 3.278, 17.437], [7.518, 1.103, 14.026], [1.154, 0.83, 12.366], [5.14, 3.686, 16.974], [0.954, 1.639, 14.057]]}, "structure_after_r2SCAN": {"cell_angstrom": [10.5, 10.5, 30.0], "elements": "O O Si O O Si O Si Si O O O Si O O O O O O O O O O Si O O O O O Si Si O Si Si O O O O Si O O O O Si Si O Si Si Si O O Si Si O Si O O O Si O O O Si O Si O O Si O O O Si O O Hf O O O Hf O Hf O O O O O O Hf O O Hf O O O O O Hf O Hf O Hf O Hf O Hf Hf O Hf Hf Hf O Hf O O Hf O O Hf O Hf O Hf O O O O O O O O Hf Hf O Hf O O O O Hf O Hf O O O O O O O O O O La O O Ta O Ta O O O O O La Ta La O La Ta", "tags": "101110010000011110111100011001100101111000100010100000101101001000011010121221211211122112111121122211222212222121212122112212211112111222211212111111111111111111111111", "positions_angstrom": [[6.826, 7.526, 11.536], [4.267, 9.809, 8.958], [7.536, 2.605, 16.974], [7.192, 3.429, 15.644], [9.395, 10.704, 13.79], [1.011, 0.326, 6.911], [6.202, 9.382, 7.038], [9.535, 9.221, 12.981], [4.406, 6.244, 7.379], [1.91, 1.123, 5.809], [3.037, 5.492, 7.77], [6.726, 3.792, 5.35], [10.164, 8.204, 6.798], [1.084, 6.373, 10.162], [9.084, 8.11, 14.031], [1.335, 5.485, 14.232], [4.682, 9.035, 11.248], [7.624, 4.59, 7.768], [2.377, 4.848, 11.836], [6.402, 1.203, 10.751], [3.438, 1.044, 10.438], [1.94, 9.52, 10.573], [8.337, 10.475, 8.028], [10.288, 6.881, 9.339], [7.386, 8.302, 9.076], [1.763, 3.923, 9.475], [8.75, 9.282, 11.51], [5.408, 3.419, 7.632], [9.9, 5.67, 8.333], [2.402, 4.593, 13.421], [5.713, 8.392, 12.316], [10.489, 1.35, 7.616], [3.357, 1.663, 6.336], [1.243, 4.842, 10.697], [8.288, 2.269, 6.696], [8.433, 5.217, 13.05], [10.358, 4.251, 11.344], [5.8, 5.863, 15.409], [8.005, 8.104, 10.608], [9.252, 4.658, 5.846], [2.946, 2.609, 7.617], [0.332, 9.541, 6.185], [3.337, 6.897, 15.342], [2.288, 4.052, 7.945], [7.985, 3.82, 6.378], [8.599, 2.178, 9.332], [7.408, 2.43, 10.419], [4.647, 9.438, 7.417], [2.824, 10.331, 9.487], [0.233, 6.815, 6.163], [1.908, 10.267, 8.135], [6.268, 4.406, 8.621], [8.918, 1.454, 7.934], [4.84, 5.424, 6.014], [1.718, 10.024, 12.102], [10.433, 8.205, 8.412], [3.805, 2.146, 15.744], [6.508, 3.731, 10.035], [7.622, 9.087, 7.691], [9.124, 6.974, 10.43], [4.16, 0.255, 6.564], [5.475, 5.844, 8.588], [9.18, 3.976, 12.433], [4.175, 7.852, 7.17], [10.364, 5.351, 6.801], [8.543, 8.26, 6.638], [1.026, 4.237, 6.944], [4.571, 6.333, 14.493], [0.643, 8.999, 12.733], [4.233, 2.712, 5.42], [8.1, 2.852, 11.819], [5.255, 3.833, 6.035], [2.963, 6.76, 17.884], [5.777, 1.2, 24.265], [3.494, 6.392, 19.792], [5.78, 4.7, 24.275], [0.526, 1.198, 24.265], [0.558, 3.047, 18.981], [1.821, 9.94, 23.896], [4.737, 1.209, 20.71], [5.026, 9.784, 20.12], [8.547, 2.948, 22.506], [-0.71, 1.01, 20.624], [6.248, 9.832, 12.877], [-0.363, 5.228, 16.548], [8.218, 8.2, 24.317], [5.825, 6.446, 22.313], [7.009, 6.416, 20.181], [8.768, 6.532, 19.299], [5.822, 9.95, 22.308], [2.42, 8.767, 17.77], [7.377, 1.472, 20.091], [7.892, 1.092, 16.373], [0.801, 10.03, 18.304], [5.826, 2.956, 22.311], [0.861, 7.974, 16.578], [0.102, 6.528, 20.185], [0.574, 6.444, 22.313], [1.824, 2.944, 23.899], [5.778, 8.201, 24.266], [1.278, 10.099, 20.254], [4.218, 4.538, 20.742], [7.073, 9.946, 23.892], [3.294, 9.942, 22.506], [9.66, 1.198, 22.792], [7.074, 2.946, 23.896], [2.028, 4.284, 16.829], [7.074, 6.447, 23.898], [1.822, 6.442, 23.901], [9.659, 8.197, 22.792], [2.967, 8.194, 24.323], [5.655, 2.878, 19.976], [2.972, 4.692, 24.325], [1.502, 0.424, 14.878], [4.408, 8.194, 22.795], [-0.692, 8.54, 20.677], [3.296, 6.444, 22.512], [3.714, 0.443, 14.916], [0.526, 8.194, 24.268], [9.663, 4.697, 22.796], [1.768, 5.235, 19.98], [8.367, 10.002, 20.09], [8.218, 1.194, 24.316], [8.545, 9.948, 22.5], [6.94, 8.591, 20.326], [2.966, 1.189, 24.319], [0.576, 2.954, 22.312], [3.809, 3.041, 18.86], [1.687, 7.833, 19.873], [5.468, 6.182, 19.058], [8.954, 2.943, 20.001], [4.413, 4.696, 22.799], [-0.724, 4.642, 20.759], [2.352, 3.205, 20.172], [7.223, 4.214, 20.194], [3.299, 2.947, 22.512], [0.572, 9.945, 22.309], [8.222, 4.695, 24.319], [4.408, 1.194, 22.793], [4.33, 8.009, 20.754], [1.632, 6.198, 16.078], [0.529, 4.697, 24.274], [8.42, 9.964, 18.157], [8.546, 6.447, 22.509], [2.012, 3.028, 13.714], [2.006, 1.342, 20.658], [3.144, 10.238, 12.894], [5.044, 7.402, 13.384], [3.938, 4.897, 13.91], [7.535, 8.44, 16.171], [0.063, 2.166, 15.948], [-0.419, 9.903, 16.272], [5.594, 9.698, 18.244], [8.795, 3.104, 17.91], [4.828, 0.436, 11.662], [3.35, 9.67, 16.37], [6.798, 9.926, 16.866], [5.741, 10.592, 15.427], [6.231, 2.642, 17.946], [9.663, 2.993, 13.653], [3.165, 9.834, 19.366], [4.944, 1.532, 13.177], [8.131, 6.207, 15.052], [0.296, 3.556, 17.138], [7.213, 1.476, 13.936], [0.97, 0.994, 12.166], [4.555, 3.932, 16.654], [0.641, 1.754, 13.873]]}, "run_times": ["melt and quench of 2 cells with the learned potential PET-MAD, 64 runs (168 atoms): 2,310 to 6,753 s each on 4 vCPUs (AMD EPYC, Intel Xeon).", "r²SCAN relaxation, 128 runs (168 atoms): 128 to 709 s each on 16 vCPUs (AMD EPYC, Intel Xeon).", "HSE06 single point, 4 runs (168 atoms): 451 to 754 s each on 16 vCPUs (AMD EPYC)."]}